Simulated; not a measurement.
{"formula": "SrLa3NiCoO8", "space_group": "Pm", "property": "Bader charges", "method": {"name": "r²SCAN+U (U = 2.4 eV on Ni and 2.3 eV on Co), with Bader's analysis of the density", "program": "our DFT code", "known_error": "In our tests on over 100 crystals, our DFT code's and VASP's mean charges of an element differed by 0.01 e in the median, and by about 0.3 e at most, in perchlorates, where our DFT code's match a calculation with all the electrons."}, "notes": ["Sites are numbered by element in the order of the structure's list, and are given only where an element's atoms differ by 0.05 e or more.", "A Bader charge is not an oxidation state: in a salt it's usually smaller, and in an alloy it also counts how the atoms share the space.", "Our own script averages the atoms' charges, and gives any maximum of the density on a bond between two like atoms of a non-metal or metalloid to those atoms.", "The remaining notes are on the crystal's structure and ground state.", "In our tests on oxides, the gap in r²SCAN with a U missed measured ones by 0.5 eV on average, and was about as often too wide as too narrow.", "r²SCAN+U can choose the wrong magnetic order, or give one to a crystal that really has none.", "With a U, an order of the d orbitals can distort a crystal far more than it really does."], "structure": {"cell": {"a": 5.394, "b": 5.398, "c": 6.941, "beta": 112.86}, "sites": [["Sr", "1a", 0, 0, 0], ["La", "1a", 0.2801, 0, 0.5612], ["La", "1b", 0.5093, 0.5, 0.0075], ["La", "1b", 0.7798, 0.5, 0.5658], ["Ni", "1a", 0.6381, 0, 0.2787], ["Co", "1b", 0.1374, 0.5, 0.2766], ["O", "1a", 0.4677, 0, 0.9359], ["O", "1a", 0.8035, 0, 0.6129], ["O", "1b", 0.3229, 0.5, 0.6452], ["O", "1b", 0.9531, 0.5, 0.9286], ["O", "2c", 0.3893, 0.2593, 0.2878], ["O", "2c", 0.8997, 0.2577, 0.2916]], "relaxed_in": "r²SCAN+U (U = 2.4 eV on Ni and 2.3 eV on Co)", "starting_structure": "a calculated one from the Materials Project"}, "values": {"mean_charges_e": {"Sr": 1.59, "La": 2.11, "Ni": 1.32, "Co": 1.49, "O": -1.34}, "charges_of_unlike_sites_e": {"O1": -1.4, "O2": -1.4, "O3": -1.39, "O4": -1.4, "O5": -1.28, "O6": -1.28}, "mean_basin_volumes_Å3": {"Sr": 15.7, "La": 17.9, "Ni": 7.9, "Co": 7.5, "O": 12.7}}, "ground_state": {"method": "r²SCAN+U", "program": "our DFT code", "energy_above_hull_meV_per_atom": 0, "magnetic_order": "antiferromagnetic"}, "notes_on_the_results": {"notes": ["The remaining notes are on the crystal's structure and ground state.", "The crystal's relaxation began in space group Amm2 with 14 atoms in the primitive cell, and didn't keep that symmetry."]}, "run_times": {"this_property": ["Our DFT code, r²SCAN+U single point with Bader charges (28 atoms, 120 k-points, spin-polarised): 81 s on 16 vCPUs (AMD EPYC)."]}}